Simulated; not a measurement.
{"formula": "MgCo4O8", "space_group": "C2/m", "property": "refractive index and optical absorption", "method": {"name": "r²SCAN+U by independent particles, moved to HSE06's gap, without excitons, local fields, phonons or spin–orbit coupling", "program": "dft", "known_error": "We have no test on magnets, and in our tests on 54 other crystals with direct gaps over 1.2 eV, it missed the refractive index measured below the gap by 3% on average."}, "notes": ["In a magnet one shift for all transitions is crude, and those within an ion's own shell, which colour many such crystals, are missing.", "The onsets share the error of HSE06's gap. In our tests on 44 magnetic insulators of 3d metals, HSE06 missed the measured gap, mostly an edge of absorption, by 0.7 eV on average, and was usually too wide.", "The remaining notes are on the crystal's structure and ground state.", "In our tests on oxides, the gap in r²SCAN with a U missed measured ones by 0.5 eV on average, and was about as often too wide as too narrow.", "r²SCAN+U can choose the wrong magnetic order, or give one to a crystal that really has none."], "caution": "The crystal's structure or ground state is in some doubt; see the notes after the results.", "structure": {"cell": {"a": 9.862, "b": 5.681, "c": 5.585, "beta": 126.13}, "sites": [["Mg", "2a", 0, 0, 0], ["Co", "2b", 0, 0.5, 0], ["Co", "2d", 0, 0.5, 0.5], ["Co", "4e", 0.25, 0.25, 0], ["O", "4i", 0.2581, 0, 0.2317], ["O", "4i", 0.261, 0, 0.7949], ["O", "8j", 0.0164, 0.271, 0.7706]], "relaxed_in": "r²SCAN+U (U = 2.3 eV on Co)", "starting_structure": "a calculated one from the Materials Project"}, "values": {"refractive_index_at_long_wavelengths": 2.57, "electronic_permittivity": 6.58, "refractive_index_at_589_nm": 2.85, "refractive_index_at_589_nm_by_polarisation": {"nearly perpendicular to the ab plane": 2.62, "at 9° from a": 2.92, "along b": 2.99}, "birefringence_at_long_wavelengths": 0.26, "birefringence_at_589_nm": 0.365, "abbe_number": null, "onset_of_direct_absorption_at_1_per_μm_eV": 2.61, "onset_above_band_gap_eV": 0.15, "onset_of_direct_absorption_at_10_per_μm_eV": 2.82, "direct_absorption_at_589_nm_per_μm": 0, "efficiency_of_an_ideal_solar_cell_0.5_μm_thick_by_direct_absorption_percent": 10.0}, "ground_state": {"method": "r²SCAN+U", "program": "dft", "energy_above_hull_meV_per_atom": 113, "magnetic_order": "antiferromagnetic"}, "notes_on_the_results": {"notes": ["Every transition is moved up by 0.91 eV, which makes the least direct gap 2.57 eV, as in HSE06. The band gap in HSE06 is 2.45 eV, and without phonons nothing is absorbed between the two.", "The transition across r²SCAN+U's least direct gap is weak: its Kane energy 2|p|²/m is 0.10 eV, as a mean over polarisations. That is summed over the 2 transitions within about 0.03 eV of the lowest. The first transition at that point whose mean Kane energy is 1 eV or more lies 2.13 eV higher.", "The polarisations' onsets lie close together: their spread, from where one reaches 1 per μm to where all do, is 0.08 eV.", "Up to 10 eV, the mean ε₂, smoothed by 0.1 eV, has peaks of 7.2 at 3.9 eV, 8.7 at 4.8 eV and 8.5 at 5.7 eV.", "The mean index rises by 0.4020 from 656 to 486 nm, for an Abbe number of 4.6, which doesn't count, since the crystal absorbs at or near those wavelengths.", "Sunlight (AM1.5G) offers 6.8 mA/cm² above the band gap of 2.45 eV, of which a film 500 nm thick on a mirror, with no reflection at its front, absorbs 5.0 by direct transitions. With only the radiative loss of a perfect absorber with that gap, a film's efficiency would be 10.0%.", "The remaining notes are on the crystal's structure and ground state.", "The crystal's structure is within 0.1 Å of space group R-3m.", "Another structure of this formula, one from the Materials Project in space group C2, lies 19 meV per atom below the crystal."]}, "run_times": {"this_property": ["HSE06 single point with band energies (26 atoms, 30 k-points, bands at 4 k-points, spin-polarised): 82 s on 16 vCPUs (AMD EPYC).", "r²SCAN+U single point with independent-particle optics (26 atoms, 180 k-points, 229 bands, k·p interpolation between the k-points, spin-polarised): 5.6 min on 16 vCPUs (Intel Xeon).", "r²SCAN+U single point with independent-particle optics (26 atoms, 180 k-points, 1 k-point for the optics, 74 empty bands, spin-polarised): 9.7 min on 16 vCPUs (Intel Xeon).", "Together these used 4.4 vCPU-hours."]}}